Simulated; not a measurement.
{"step": "(Cp)* → cyclo[CCHCHCHCH]* + H*", "abbreviations": {"Cp": "cyclopentadienyl, C5H5"}, "face": "Mo(111)", "about": "Part of a network of reactions for the thermal atomic layer deposition of Mo on itself. The slab was cut from the crystal at rev-vdW-DF2's lattice (a = 3.149 Å), and is 9.7 Å thick, with its lowest 50% of atoms held. In rev-vdW-DF2 its surface energy is 8% above that of the lowest face that was tried, (110). In rev-vdW-DF2's tests of this slab with Cl, CO and an adatom, a finer k-mesh than the energies' moved an energy of adsorption by up to 0.03 eV (1.5%), a wider cell (where the site was the same) by 0.010 eV (0.6%), and more held layers by 0.06 eV (3.7%), where the percentages are of those energies' mean size.", "method": "Plane-wave PAW DFT in our DFT code. rev-vdW-DF2 made the structures and vibrations, from starts that learned potentials proposed, and r²SCAN+rVV10, optB88-vdW and RPBE are single points on those structures. optB88-vdW is close kin to rev-vdW-DF2, so their agreement shows little, and RPBE has no dispersion, so it binds large fragments too weakly. A star marks what is adsorbed. Each fragment is alone in its cell on a clean face, where a film that grows is crowded and rough. Energies are electronic, with no zero-point energy unless they say so. The slab is Mo84, with its lowest 42 atoms held, in a cell of 1.20 nm² by 25 Å, with a dipole correction. Its k-mesh is 2×2 shifted for structures and 3×3 shifted for energies, which are extrapolated from a Gaussian smearing of 0.2 eV. Each energy had a search for lower electronic states. rev-vdW-DF2's also tested for a magnet, and the other methods have spin only where it found one. Wavenumbers are with the slab held still, so by the reduced mass the stretch of a bond to one of its atoms is too low, by up to about half where that atom is much the lighter. Reactants and products are each at their lowest found, and apart, from runs that aren't among those timed here. Atoms count as bonded within 1.22 times the sum of their covalent radii plus 0.1 Å, and hollows of different stacking aren't told apart.", "search": "The learned potential PET-MAD began 18 scans and 40 guesses with the bonds half made, and refined the lowest, which it also tried at 24 other places. Another learned potential climbed from 32 copies of the lowest tops. DFT tried 3 of the lowest paths, and a lower one may exist. Moves between sites and conformers are taken to be faster than the step. One calculator jumped between all these structures, which is the likely cause of any warning on its trajectory's energy.", "known_errors": ["Against 15 barriers of small molecules on Ru, Rh, Ir and NiAl, derived from measurements (three are those of functionals that match molecular beams, one of them RPBE), the mean absolute error was 0.41 eV (46% of the mean size) in rev-vdW-DF2, 0.50 (55%) in r²SCAN+rVV10, 0.35 (39%) in optB88-vdW and 0.16 (18%) in RPBE. On average rev-vdW-DF2 put the 7 from the gas 0.56 eV (77%) too low, the 5 splittings on the surface 0.29 eV (31%) too low and the 3 recombinations 0.28 eV (22%) too high. In rev-vdW-DF2, 29 differences between them of over 0.2 eV (0.87 on average) were 58% off, and 86% had the right sign. So rev-vdW-DF2 missed our pass mark (0.2 eV and 25%, with differences under 50% off and 85% right in sign). RPBE met it. Trends between faces are barely tested. No measured case had a halogen, a precursor or a large ligand, or was on Mo or a silicide.", "A random 162 steps were searched again on PET-MAD alone, about three times as hard and from another seed. In rev-vdW-DF2 its top was over 0.1 eV lower (about 14% of a typical barrier) in 24, and that much higher in 11. Only 10 of the lower ones were converged saddles that lead to the products, and those were at most 0.5 eV lower.", "As a test of the program alone, VASP made r²SCAN+rVV10 single points on the same structures for 1099 steps of smaller fragments without spin. Its barriers differed from our DFT code's by a mean 0.004 eV (0.6% of their mean size), and by at most 0.03."], "outcome": "The top is a saddle that was converged on DFT's forces, with a negative curvature along its mode. DFT relaxations from its two sides gave the structures before and after it. Those could stop at 0.05 eV/Å, so either may be a shelf and no true minimum.", "top_above_the_reactants_eV": {"rev-vdW-DF2": 0.94, "r²SCAN+rVV10": 0.99, "optB88-vdW": 1.03, "RPBE": 1.05, "range": "0.11 eV, 11% of their mean size (0.09 eV without RPBE)"}, "reaction_energy_eV": {"rev-vdW-DF2": -0.03, "r²SCAN+rVV10": -0.14, "optB88-vdW": 0.03, "RPBE": 0.1, "range": "0.24 eV, of values near zero (0.17 eV without RPBE)", "signs": "differ, but only by RPBE's"}, "rates": {"about": "By transition-state theory, at kT/h over the highest in free energy of the top and the two sides, with no tunnelling, diffusion or count of equivalent paths. Where two fragments meet, a constant is per site, and is to be multiplied by both coverages. The adsorbate's atoms vibrate harmonically on a rigid slab, with imaginary modes and those under 50 cm⁻¹ raised to that, which understates the entropy of what is loosely bound.", "°C": [200, 300, 400], "forward": {"rev-vdW-DF2_zero_point_change_to_the_top_eV": -0.17, "rev-vdW-DF2_prefactor_over_the_top_at_300_°C_per_s": "1.9e+12", "log10_rate_constant_per_s": {"rev-vdW-DF2": [4.0, 5.5, 6.5], "r²SCAN+rVV10": [3.5, 5.1, 6.2], "optB88-vdW": [3.1, 4.8, 5.9], "RPBE": [2.9, 4.6, 5.8], "range": [1.1, 0.9, 0.7], "range_without_RPBE": [0.9, 0.7, 0.6]}}, "backward": {"rev-vdW-DF2_zero_point_change_to_the_top_eV": 0.01, "rev-vdW-DF2_prefactor_over_the_top_at_300_°C_per_s": "5.3e+12", "log10_rate_constant_per_s": {"rev-vdW-DF2": [2.1, 4.0, 5.3], "r²SCAN+rVV10": [0.5, 2.7, 4.2], "optB88-vdW": [2.0, 3.8, 5.2], "RPBE": [2.5, 4.3, 5.5], "range": [2.0, 1.6, 1.3], "range_without_RPBE": [1.6, 1.3, 1.1]}}}, "in_rev-vdW-DF2": {"apart": {"(Cp)*": "C to 1 Mo (×5)", "cyclo[CCHCHCHCH]*": "C to 3 Mo; C to 2 Mo; C to 1 Mo (×3)", "H*": "H to 2 Mo"}, "along_the_path": {"before": {"eV_against_the_top_on_the_structures_mesh": -0.91, "parting_C9–H10_Å": 1.09, "bonded": "C to 1 Mo (×5)"}, "top": {"eV_against_the_top_on_the_structures_mesh": 0.0, "parting_C9–H10_Å": 1.58, "bonded": "C to 1 Mo (×4); C to 2 Mo; H to 1 Mo"}, "after": {"eV_against_the_top_on_the_structures_mesh": -0.73, "parting_C9–H10_Å": 2.92, "bonded": "C to 1 Mo (×3); C to 2 Mo; C to 3 Mo; H to 3 Mo"}}, "at_the_top": {"bonds_to_the_slab_Å": {"C1–Mo(s)": [2.33], "C3–Mo(s)": [2.44], "C5–Mo(s)": [2.43], "C7–Mo(s)": [2.31], "C9–Mo(s)": [2.17, 2.28], "H10–Mo(s)": [1.85]}, "own_bonds_Å": {"C1–C3": 1.42, "C3–C5": 1.42, "C5–C7": 1.42, "C1–C9": 1.45, "C7–C9": 1.45}, "bader_charge_e": -0.88, "bader_charges_e": {"C1": -0.13, "C3": -0.12, "C5": -0.12, "C7": -0.14, "C9": -0.38}, "work_function_eV": {"clean": 4.27, "with_it": 4.07}, "d_band_centre_of_the_bonded_atoms_when_clean_eV": -0.15, "largest_move_of_a_slab_atom_Å": 0.22, "wavenumbers_cm-1": "1050i 91 144 155 251 318 391 567 570 632 758 766 794 810 815 849 987 1015 1043 1086 1167 1262 1315 1376 1382 1449 3095 3097 3122 3138", "structure_Å": "C1 0.00 0.00 1.96; H2 0.85 0.67 1.82; C3 0.05 -1.31 2.51; H4 0.94 -1.81 2.89; C5 -1.27 -1.84 2.51; H6 -1.57 -2.82 2.89; C7 -2.14 -0.86 1.96; H8 -3.22 -0.95 1.84; C9 -1.36 0.27 1.52; H10 -2.33 1.45 1.12; Mo(s) -0.72 -1.33 0.20; Mo(s) -1.64 1.14 -0.57"}}, "run_times": ["a search for a fragment's poses with the learned potential PET-MAD (94 atoms): 865 s on 16 vCPUs (Intel Xeon).", "a search for a step's saddles with the learned potential PET-MAD (94 atoms): 925 s on 16 vCPUs (AMD EPYC).", "rev-vdW-DF2 search for a saddle and its ends in our DFT code, with the learned potential PET-MAD choosing the steps, 2 runs (94 atoms): 651 to 2,036 s each on 16 vCPUs (AMD EPYC, Intel Xeon).", "rev-vdW-DF2 relaxation of a slab in our DFT code (84 atoms): 71 s on 16 vCPUs (Intel Xeon).", "rev-vdW-DF2 single point on a slab in our DFT code, with a search for lower electronic states, 3 runs (84 to 94 atoms): 55 to 929 s each on 16 vCPUs (AMD EPYC, Intel Xeon).", "r²SCAN+rVV10 single point on a slab in our DFT code, with a search for lower electronic states, 2 runs (84 to 94 atoms): 183 to 295 s each on 16 vCPUs (AMD EPYC).", "optB88-vdW single point on a slab in our DFT code, with a search for lower electronic states, 2 runs (84 to 94 atoms): 81 to 127 s each on 16 vCPUs (Intel Xeon).", "RPBE single point on a slab in our DFT code, with a search for lower electronic states, 2 runs (84 to 94 atoms): 118 to 168 s each on 16 vCPUs (Intel Xeon).", "searches for saddles and their ends with a learned potential, and not DFT (94 atoms): 18 s on one shared H100.", "rev-vdW-DF2 force constants of an adsorbate by finite differences in our DFT code, 2 runs (94 atoms): 649 to 1,903 s each on 16 vCPUs (AMD EPYC, Intel Xeon)."]}